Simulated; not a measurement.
{"formula": "AgBiS2", "space_group": "R-3m", "property": "effective masses", "method": {"name": "r²SCAN without spin–orbit coupling or phonons, as the bare bands' conductivity masses, averaged over each edge's carriers at 300 K", "program": "The DFT code and BoltzTraP2 26.3.1", "known_error": "Without spin–orbit coupling, masses in compounds of Tl, Pb, Bi, Po or At can be far off, and in our tests on two lead chalcogenides were about four times the measured ones or more."}, "notes": ["A carrier's mass is the harmonic mean over directions.", "The distance to the next band is the least at one k-point, among the states within 0.1 eV of the edge.", "Spin–orbit coupling on its heavy atoms can change the masses markedly.", "Coordinates of k are in the reciprocal axes of the conventional cell.", "The remaining notes are on the crystal's structure and ground state.", "A measured crystal that otherwise matches it is reported with a distortion to a lower symmetry, which the calculated one lacks.", "A real form can lie above another if it is made at high pressure or temperature. DFT can also misrank two forms, as r²SCAN puts rutile above anatase, and hcp Co above bcc.", "r²SCAN puts Cu's and Ag's filled d levels too high, so such a compound's gap is typically 0.6 to 1.1 eV too narrow, and can close.", "With spin–orbit coupling a gap in r²SCAN is usually too narrow, so it needn't be nearer the real one than the gap without."], "caution": "Some of these results are doubtful; see the notes after them.", "values": {"electron_mass_mₑ": 0.27, "electron_masses_by_direction_mₑ": {"in the ab plane": 0.19, "along c": 2.1}, "electron_density_of_states_mass_mₑ": 0.41, "effective_density_of_conduction_states_at_300_K_per_cm3": 6.6e+18, "conduction_bottom_at": "zone-boundary point k = (0, 0, 1.5)", "distance_to_the_next_conduction_band_eV": 1.52, "hole_mass_mₑ": 0.33, "hole_masses_by_direction_mₑ": {"in the ab plane": 0.32, "along c": 0.37}, "hole_density_of_states_mass_mₑ": 1.8, "effective_density_of_valence_states_at_300_K_per_cm3": 5.8e+19, "valence_top_at": "near k = (0.22, 0.22, 0)", "distance_to_the_next_valence_band_eV": 0.59}, "structure": {"cell": {"a": 4.027, "c": 19.014}, "sites": [["Ag", "3a", 0, 0, 0], ["Bi", "3b", 0, 0, 0.5], ["S", "6c", 0, 0, 0.2524]], "relaxed_in": "r²SCAN", "starting_structure": "a measured one from the Crystallography Open Database"}, "ground_state": {"method": "r²SCAN", "program": "dft", "energy_above_hull_meV_per_atom": 10, "magnetic_order": "none"}, "notes_on_the_results": {"notes": ["With spin–orbit coupling the conduction bottom is at Γ, so the electrons' masses may differ from these.", "The remaining notes are on the crystal's structure and ground state.", "The crystal's relaxation began in space group P-3m1 with 12 atoms in the primitive cell, and ended within 0.03 Å of the higher symmetry of space group R-3m.", "The crystal lies 10 meV per atom above another structure of this formula, one from our own calculations in space group P3_121."]}, "run_times": {"this_property": ["r²SCAN single point with band energies, 6 runs (4 atoms, 256 k-points): from 5 s (bands at 1 k-point) to 9 s (bands at 320 k-points) on 4 vCPUs (AMD EPYC), summing to 42 s.", "BoltzTraP2, band interpolation and Boltzmann transport (4 atoms, 2 bands, 579 irreducible k-points): 11 s on 4 vCPUs (AMD EPYC).", "Together these used 3.5 vCPU-minutes."]}}